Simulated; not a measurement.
{"formula": "Sc2MgPd", "space_group": "P4/mmm", "property": "relaxed structure and formation energy", "method": {"name": "r²SCAN", "program": "dft", "known_error": "On alloys and other crystals with few anions or none in our tests, it missed measured formation enthalpies by 0.05 eV per atom and volumes by 1.5% on average. Its competing phases and elements may have used any of our builds. Put on one zero, their energies agreed within 0.13 meV per atom in nine of ten, but about one magnetic run in fifty ended in another state."}, "notes": ["A learned potential took the relaxation's first steps, and DFT finished it. No distortion of lower symmetry was looked for, except any that an order of spins or orbitals brings, so the crystal may be unstable against one.", "The hull is built from a list of measured and predicted phases of these elements, in the same method. Most of those were relaxed by a learned potential and then loosely by DFT, which in a few left the potential's cell as it was.", "In our tests the cohesive energies of 22 transition metals missed by 0.4 eV per atom on average, and a compound carries its elements' errors in proportion.", "The states at the Fermi level are averaged over about 0.1 eV.", "The formation energy is relative to hcp Sc (ferromagnetic in r²SCAN, unlike the real metal; the moments lower that metal by about 40 meV per Sc atom), hcp Mg and fcc Pd (ferromagnetic in r²SCAN, unlike the real metal; the moments lower that metal by about 10 meV per Pd atom).", "Our list of phases has no other structure of this formula, so none was compared."], "values": {"formation_energy_eV_per_atom": -0.474, "energy_above_hull_meV_per_atom": 31, "cohesive_energy_eV_per_atom": 3.94, "band_gap_eV": 0.0, "states_at_fermi_level_per_eV_per_atom": 0.59, "unenhanced_sommerfeld_coefficient_mJ_per_K2_per_mol_of_atoms": 1.39, "density_g_per_cm3": 4.47, "volume_Å3_per_atom": 20.47, "magnetic_order": "none", "dimensions_of_bonding": 3, "is_polar": false, "nearest_neighbours_Å": {"Sc–Pd": 2.86, "Sc–Mg": 3.13}, "neighbours": {"Sc": "4 Pd at 2.86 Å, 5 Sc (1 at 3.12 and 4 at 3.39 Å) and 4 Mg at 3.13 Å", "Mg": "8 Sc at 3.13 Å and 4 Mg at 3.39 Å", "Pd": "8 Sc at 2.86 Å [cube]"}, "shortest_distances_of_other_pairs_Å": {"Pd–Pd": 3.39, "Mg–Pd": 3.57}, "lowest_mixture_of_other_formulas": [{"formula": "Sc5Mg4Pd2", "space_group": "Pbam", "share_of_atoms": 0.611, "formation_energy_eV_per_atom": -0.387, "structure_is_by_analogy": true}, {"formula": "Sc2Pd", "space_group": "Fd-3m", "share_of_atoms": 0.25, "formation_energy_eV_per_atom": -0.662, "structure_is_from": "the Materials Project"}, {"formula": "Sc2MgPd2", "space_group": "P4/mbm", "share_of_atoms": 0.139, "formation_energy_eV_per_atom": -0.738, "structure_is_from": "OQMD"}], "energy_above_that_mixture_meV_per_atom": 31}, "structure": {"cell": {"a": 3.387, "c": 7.139}, "sites": [["Sc", "2g", 0, 0, 0.2818], ["Mg", "1c", 0.5, 0.5, 0], ["Pd", "1d", 0.5, 0.5, 0.5]], "relaxed_in": "r²SCAN", "before_relaxation": {"source": "a calculated one from the Alexandria database", "space_group": "P4/mmm", "cell": {"a": 3.399, "c": 7.128}, "sites": [["Sc", "2g", 0, 0, 0.2801], ["Mg", "1c", 0.5, 0.5, 0], ["Pd", "1d", 0.5, 0.5, 0.5]]}}, "notes_on_the_results": {"notes": ["No lower state came from starting with parallel or opposed spins."]}, "run_times": {"relaxation_and_ground_state": ["The learned potential PET-MAD, first guess at the structure, which DFT may not use (4 atoms): 14 s on 4 vCPUs (AMD EPYC).", "r²SCAN single point, 12 runs: from 4 s (4 atoms, 486 k-points, light settings) to 15 s (8 atoms, 256 k-points, spin-polarised, light settings) on 4 vCPUs (AMD EPYC), summing to 87 s.", "r²SCAN relaxation (4 atoms, 486 k-points, 5 steps): 10 s on 4 vCPUs (AMD EPYC).", "r²SCAN relaxation (4 atoms, 2,560 k-points, 5 steps): 10 s on 16 vCPUs (AMD EPYC).", "r²SCAN single point with band energies (4 atoms, 512 k-points, bands at 234 k-points): 8 s on 4 vCPUs (AMD EPYC).", "Together these used 11 vCPU-minutes."]}}